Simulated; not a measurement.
{"formula": "Zn4SeS3", "space_group": "R3m", "property": "point defect", "of": {"defect": "Li on Zn's site", "site": ["Zn", "3a", 0, 0, 0.748]}, "method": {"name": "DD-RSH-CAM supercell at one k-point, with the atoms held where r²SCAN left them after a search in PBEsol, and corrected for its size", "program": "VASP 6.6.1, with our DFT code for the band gap and the permittivities, and pydefect 0.10.1 for the correction", "known_error": "Four deep acceptors' levels were 0.4 to 1.2 eV deeper than measured."}, "notes": ["The remaining notes are on the crystal's structure and ground state.", "The gap in r²SCAN is typically 20 to 30% too narrow, by our tests."], "caution": "Some of these results are doubtful; see the notes after them.", "values": {"stable_charges": null, "transition_levels": null}, "structure": {"cell": {"a": 3.859, "c": 37.837}, "sites": [["Zn", "3a", 0, 0, 0], ["Zn", "3a", 0, 0, 0.2445], ["Zn", "3a", 0, 0, 0.4963], ["Zn", "3a", 0, 0, 0.748], ["Se", "3a", 0, 0, 0.3092], ["S", "3a", 0, 0, 0.0615], ["S", "3a", 0, 0, 0.558], ["S", "3a", 0, 0, 0.8097]], "relaxed_in": "r²SCAN", "starting_structure": "a calculated one from the Alexandria database"}, "ground_state": {"method": "r²SCAN", "program": "our DFT code", "energy_above_hull_meV_per_atom": 10, "magnetic_order": "none"}, "notes_on_the_results": {"notes": ["Charges from +1 to −1 were calculated, in a supercell of 56 atoms whose images lie 10.2 Å apart. There, at one mean-value k-point, away from Γ, VASP relaxed ten defect structures with PBEsol, and then, with r²SCAN, the best at each charge that the defect held. A relaxation stops, often at its first step in the second functional, once it is predicted to gain under 4 meV more in the first or 8 meV in the second, and that gain is counted. One that runs out of steps may have up to 50 meV left. The size correction (after Kumagai and Oba) uses a static permittivity of 8.8. Of three sites it is on the one that is lowest at a charge of −1, by 0.01 and 0.22 eV in PBEsol. Its other charges were started only there, and on another site its levels may differ. Of the four sites that Zn has, only three were calculated.", "VASP then ran DD-RSH-CAM on three of the defect's structures and on the perfect cell, with the atoms held. Those are the states that were stable in r²SCAN or might become so, and the hybrid hasn't tested any other charge. The valence-band top is the perfect cell's highest level, moved by r²SCAN's step from its k-point to the true top, and the gap of 3.3 eV is DD-RSH-CAM's by our DFT code. DD-RSH-CAM's share of exact exchange falls from 100% at short range to 18% at long range, which is the inverse of the crystal's electronic permittivity, and is half way between at 0.4 Å.", "Its levels in DD-RSH-CAM aren't settled, since at a charge of 0 a carrier has a wide orbital, which in so small a cell gains up to 0.3 eV too much by exchange with itself.", "Counting from the valence-band top, the study from r²SCAN's energies, in HSE06's gap of 2.7 eV, has (0/−1) shallow, about 0.13 eV from the valence-band top by a hydrogen-like model.", "These further numbers aren't settled. By DD-RSH-CAM's own states, at +1, 0 and −1, (0/−1) lies 0.48 eV above the valence-band top. The energy of so spread a hole depends on the cell. At its one k-point, the perfect crystal's highest filled level lies 0.18 eV below the valence-band top, and the hole gains up to 0.30 eV by exchange with itself."]}, "run_times": {"this_property": ["Our DFT code, r²SCAN DFPT permittivity and Born charges with their ground state (8 atoms, 98 k-points, 392-point k-mesh for the density and further k-points of its own for the field's response): 23 s on 16 vCPUs (AMD EPYC).", "Our DFT code, RPA@r²SCAN dielectric matrix at one q-point with its ground state (8 atoms, 4 k-points, 679 empty bands, 150 eV screening cutoff): 6 s on 16 vCPUs (AMD EPYC).", "Our DFT code, DD-RSH-CAM single point (8 atoms, 100 k-points): 17 min on 16 vCPUs (Intel Xeon).", "Our DFT code, r²SCAN single point (8 atoms, 100 k-points): 6 s on 4 vCPUs (AMD EPYC).", "Our DFT code, HSE06 single point (8 atoms, 100 k-points): 10 min on 16 vCPUs (AMD EPYC).", "Our DFT code, r²SCAN single point with band energies (8 atoms, 128 k-points, bands at 4 k-points): 7 s on 4 vCPUs (Intel Xeon 6975P-C).", "Our DFT code, r²SCAN DFPT Γ-point phonons, permittivity and Born charges with their ground state (8 atoms, 98 k-points, 392-point k-mesh for the density and further k-points of its own for the field's response): 34 s on 16 vCPUs (AMD EPYC).", "pydefect, finite-size charge corrections, 12 runs: 2 to 3 s each on 4 vCPUs, summing to 32 s.", "Its runs, timed or not, include those on the perfect crystal, and the semilocal search for the defect's structures."]}}